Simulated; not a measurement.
{"formula": "NbCr2", "space_group": "Fd-3m", "property": "a calculation that gave no result", "of": "relaxed structure and ground state", "method": {"name": "OFR2", "program": "VASP 6.6.1", "in_general": "The crystal is relaxed with density functional theory in VASP, a plane-wave PAW code, using OFR2, a meta-GGA functional that takes the density's Laplacian in place of the orbitals' kinetic energy, with spin. DFT starts from a learned potential's guess (PET-MAD or PET-OMat) where that lies near the starting structure, and from the starting structure too where the guess goes far. A few collinear magnetic orders are tried wherever a moment survives, and the relaxation keeps the starting symmetry unless such an order lowers it. All this is at 0 K, for perfectly ordered crystals, without zero-point energy, spin–orbit coupling, a Hubbard U or long-range dispersion forces. VASP gives the energies, forces and stresses, and our own optimiser moves the atoms and the cell, with the stress corrected for the finite cutoff. In our tests 14 of 17 magnets with up to four atoms gave a result, for 4 to 38 core-hours each, and most larger ones hadn't after three hours on 16 CPUs. Its stress missed its energy's slope by enough to move the volumes of elemental H, Mn and Fe by 4 to 5%, and its forces on Zr were noisy by up to 0.08 eV/Å. Two elements that it doesn't take here converged in it to energies that seem too low by over 0.1 eV per atom, and a compound could do the same."}, "notes": ["Its times may leave out other runs that it had begun."], "structure": {"relaxed_in": null, "starting_structure": "a measured one from the Crystallography Open Database", "before_relaxation": {"space_group": "Fd-3m", "origin_choice": 2, "cell": {"a": 6.974}, "sites": [["Nb", "8a", 0.125, 0.125, 0.125], ["Cr", "16d", 0.5, 0.5, 0.5]]}}, "notes_on_the_results": {"notes": ["The electrons did not reach self-consistency."]}, "run_times": {"this_calculation": ["VASP, OFR2 single point (6 atoms, 4×4×4 k-mesh, spin-polarised, light settings): 12 min on 4 vCPUs (AMD EPYC).", "The learned potential PET-OMat, finite-difference Hessian to precondition DFT's relaxation (6 atoms): 5 s on 4 vCPUs (Intel Xeon).", "VASP, OFR2 relaxation, with its SCF unconverged, 2 runs (6 atoms, 6×6×6 k-mesh, spin-polarised): 11 to 18 min each on 16 vCPUs.", "VASP, check of an input that wasn't run, unfinished: 2 s on 16 vCPUs (Intel Xeon).", "Together these used 8.5 vCPU-hours."]}}